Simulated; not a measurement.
{"formula": "Sn3W(PO4)6", "space_group": "R3", "property": "Raman spectrum", "method": {"name": "harmonic modes at Γ, from force constants, Born charges and Raman tensors by perturbation theory in r²SCAN, with Placzek's formula for a powder's areas at 532 nm and 300 K, off resonance", "program": "The DFT code, with our own scripts for the modes, their symmetries and their areas", "known_error": "In our tests on 40 insulators, half of 110 measured Raman lines were met within 1.4%, and nine in ten within 7%; the line of largest area was the one that is measured strongest in 8 of 10 crystals (whose spectra we took from memory), and no efficiency was set against a measured one."}, "notes": ["Strongest means of largest area. Widths aren't calculated, and a narrow line may stand taller.", "Only a few kinds of bond are examined in naming a mode's motion, so it may also stretch others.", "Stability away from Γ wasn't calculated.", "The values leave out spin–orbit coupling.", "The remaining notes are on the crystal's structure and ground state.", "In a wide-gap oxide of Ti, V, Nb, Ta, Mo or W, the gap in r²SCAN is typically 0 to 15% below the measured edge of absorption, by our tests.", "With spin–orbit coupling a gap in r²SCAN is usually too narrow, so it needn't be nearer the real one than the gap without."], "values": {"lines_allowed_by_symmetry": 66, "strongest_line_cm-1": 1165, "strongest_line_percent_of_area": 30, "strongest_line_efficiency_1e-9_per_cm_per_sr": 220, "total_efficiency_1e-9_per_cm_per_sr": 720, "lines": [{"frequency_cm-1": 64, "symmetry": "E", "area_percent_of_strongest": 3, "kinetic_energy_and_motion": "O 85%; turns PO₄ groups"}, {"frequency_cm-1": 103, "symmetry": "E", "area_percent_of_strongest": 2, "kinetic_energy_and_motion": "O 73%"}, {"frequency_cm-1": 109, "symmetry": "A", "area_percent_of_strongest": 1, "kinetic_energy_and_motion": "O 46%, Sn 46%"}, {"frequency_cm-1": 120, "symmetry": "E", "area_percent_of_strongest": 1, "kinetic_energy_and_motion": "O 68%"}, {"frequency_cm-1": 132, "symmetry": "A", "area_percent_of_strongest": 4, "kinetic_energy_and_motion": "O 48%, W 23%, Sn 20%"}, {"frequency_cm-1": 133, "symmetry": "E", "area_percent_of_strongest": "<1", "kinetic_energy_and_motion": "O 49%, Sn 35%"}, {"frequency_cm-1": 138, "symmetry": "A", "area_percent_of_strongest": 3, "kinetic_energy_and_motion": "O 71%, Sn 22%; turns PO₄ groups"}, {"frequency_cm-1": 153, "symmetry": "E", "area_percent_of_strongest": 4, "kinetic_energy_and_motion": "O 44%, Sn 39%"}, {"frequency_cm-1": 158, "symmetry": "A", "area_percent_of_strongest": 3, "kinetic_energy_and_motion": "O 53%, Sn 24%, P 22%; shifts PO₄ groups"}, {"frequency_cm-1": 159, "symmetry": "A", "area_percent_of_strongest": "<1", "kinetic_energy_and_motion": "O 63%, P 24%; shifts PO₄ groups"}, {"frequency_cm-1": 163, "symmetry": "E", "area_percent_of_strongest": 3, "kinetic_energy_and_motion": "O 40%, Sn 25%, W 20%"}, {"frequency_cm-1": 176, "symmetry": "A", "area_percent_of_strongest": 35, "kinetic_energy_and_motion": "O 74%, Sn 21%; turns PO₄ groups"}, {"frequency_cm-1": 193, "symmetry": "E", "area_percent_of_strongest": "<1", "kinetic_energy_and_motion": "O 73%, Sn 21%"}, {"frequency_cm-1": 195, "symmetry": "A", "area_percent_of_strongest": 1, "kinetic_energy_and_motion": "O 94%; turns PO₄ groups"}, {"frequency_cm-1": 202, "symmetry": "E", "area_percent_of_strongest": "<1", "kinetic_energy_and_motion": "O 82%"}, {"frequency_cm-1": 217, "symmetry": "A", "area_percent_of_strongest": 2, "kinetic_energy_and_motion": "O 76%, Sn 18%"}, {"frequency_cm-1": 232, "symmetry": "A", "area_percent_of_strongest": "<1", "kinetic_energy_and_motion": "O 73%"}, {"frequency_cm-1": 239, "symmetry": "E", "area_percent_of_strongest": 3, "kinetic_energy_and_motion": "O 58%, Sn 30%"}, {"frequency_cm-1": 252, "symmetry": "A", "area_percent_of_strongest": 2, "kinetic_energy_and_motion": "O 62%, W 23%"}, {"frequency_cm-1": 255, "symmetry": "E", "area_percent_of_strongest": 2, "kinetic_energy_and_motion": "O 87%; turns PO₄ groups"}, {"frequency_cm-1": 264, "symmetry": "A", "area_percent_of_strongest": 2, "kinetic_energy_and_motion": "O 71%, Sn 23%"}, {"frequency_cm-1": 290, "symmetry": "E", "area_percent_of_strongest": 4, "kinetic_energy_and_motion": "O 64%, Sn 16%"}, {"frequency_cm-1": 303, "symmetry": "A", "area_percent_of_strongest": "<1", "kinetic_energy_and_motion": "O 76%, P 17%; shifts PO₄ groups"}, {"frequency_cm-1": 306, "symmetry": "E", "area_percent_of_strongest": 2, "kinetic_energy_and_motion": "O 78%"}, {"frequency_cm-1": 327, "symmetry": "E", "area_percent_of_strongest": 2, "kinetic_energy_and_motion": "O 89%"}, {"frequency_cm-1": 335, "symmetry": "A", "area_percent_of_strongest": "<1", "kinetic_energy_and_motion": "O 77%"}, {"frequency_cm-1": 347, "symmetry": "E", "area_percent_of_strongest": 2, "kinetic_energy_and_motion": "O 74%, Sn 18%"}, {"frequency_cm-1": 352, "symmetry": "A", "area_percent_of_strongest": 7, "kinetic_energy_and_motion": "O 82%"}, {"frequency_cm-1": 364, "symmetry": "A", "area_percent_of_strongest": 3, "kinetic_energy_and_motion": "O 83%"}, {"frequency_cm-1": 372, "symmetry": "E", "area_percent_of_strongest": "<1", "kinetic_energy_and_motion": "O 83%"}, {"frequency_cm-1": 386, "symmetry": "E", "area_percent_of_strongest": 1, "kinetic_energy_and_motion": "O 94%; bends PO₄ groups"}, {"frequency_cm-1": 412, "symmetry": "E", "area_percent_of_strongest": 4, "kinetic_energy_and_motion": "O 90%; bends PO₄ groups"}, {"frequency_cm-1": 425, "symmetry": "E", "area_percent_of_strongest": 6, "kinetic_energy_and_motion": "O 97%; bends PO₄ groups"}, {"frequency_cm-1": 425, "symmetry": "A", "area_percent_of_strongest": 23, "kinetic_energy_and_motion": "O 98%; bends PO₄ groups"}, {"frequency_cm-1": 438, "symmetry": "A", "area_percent_of_strongest": 3, "kinetic_energy_and_motion": "O 94%; bends PO₄ groups"}, {"frequency_cm-1": 441, "symmetry": "A", "area_percent_of_strongest": 2, "kinetic_energy_and_motion": "O 86%; bends PO₄ groups"}, {"frequency_cm-1": 451, "symmetry": "E", "area_percent_of_strongest": 2, "kinetic_energy_and_motion": "O 95%; bends PO₄ groups"}, {"frequency_cm-1": 464, "symmetry": "A", "area_percent_of_strongest": 5, "kinetic_energy_and_motion": "O 92%; bends PO₄ groups"}, {"frequency_cm-1": 536, "symmetry": "E", "area_percent_of_strongest": "<1", "kinetic_energy_and_motion": "O 59%, P 40%; bends PO₄ groups"}, {"frequency_cm-1": 552, "symmetry": "A", "area_percent_of_strongest": "<1", "kinetic_energy_and_motion": "O 49%, P 46%; bends PO₄ groups"}, {"frequency_cm-1": 554, "symmetry": "E", "area_percent_of_strongest": "<1", "kinetic_energy_and_motion": "O 56%, P 42%; bends PO₄ groups"}, {"frequency_cm-1": 564, "symmetry": "A", "area_percent_of_strongest": 2, "kinetic_energy_and_motion": "O 63%, P 36%; bends PO₄ groups"}, {"frequency_cm-1": 572, "symmetry": "E", "area_percent_of_strongest": 1, "kinetic_energy_and_motion": "O 57%, P 37%; bends PO₄ groups"}, {"frequency_cm-1": 574, "symmetry": "A", "area_percent_of_strongest": "<1", "kinetic_energy_and_motion": "O 61%, P 38%; bends PO₄ groups"}, {"frequency_cm-1": 587, "symmetry": "E", "area_percent_of_strongest": 1, "kinetic_energy_and_motion": "O 59%, P 34%; bends PO₄ groups"}, {"frequency_cm-1": 588, "symmetry": "A", "area_percent_of_strongest": 2, "kinetic_energy_and_motion": "O 59%, P 34%; bends PO₄ groups"}, {"frequency_cm-1": 623, "symmetry": "A", "area_percent_of_strongest": "<1", "kinetic_energy_and_motion": "O 54%, P 46%; bends PO₄ groups"}, {"frequency_cm-1": 629, "symmetry": "E", "area_percent_of_strongest": 2, "kinetic_energy_and_motion": "O 56%, P 41%; bends PO₄ groups"}, {"frequency_cm-1": 648, "symmetry": "E", "area_percent_of_strongest": 1, "kinetic_energy_and_motion": "O 58%, P 37%; bends PO₄ groups"}, {"frequency_cm-1": 659, "symmetry": "A", "area_percent_of_strongest": 2, "kinetic_energy_and_motion": "O 58%, P 35%; bends PO₄ groups"}, {"frequency_cm-1": 872, "symmetry": "E", "area_percent_of_strongest": "<1", "kinetic_energy_and_motion": "O 77%, P 23%; stretches P–O antisymmetrically"}, {"frequency_cm-1": 892, "symmetry": "A", "area_percent_of_strongest": "<1", "kinetic_energy_and_motion": "O 77%, P 23%; stretches P–O antisymmetrically"}, {"frequency_cm-1": 905, "symmetry": "E", "area_percent_of_strongest": "<1", "kinetic_energy_and_motion": "O 80%, P 20%; stretches P–O antisymmetrically"}, {"frequency_cm-1": 1057, "symmetry": "E", "area_percent_of_strongest": 4, "kinetic_energy_and_motion": "O 85%; stretches P–O"}, {"frequency_cm-1": 1073, "symmetry": "E", "area_percent_of_strongest": 4, "kinetic_energy_and_motion": "O 87%; stretches P–O"}, {"frequency_cm-1": 1073, "symmetry": "A", "area_percent_of_strongest": "<1", "kinetic_energy_and_motion": "O 89%; stretches P–O"}, {"frequency_cm-1": 1091, "symmetry": "E", "area_percent_of_strongest": 6, "kinetic_energy_and_motion": "O 64%, P 35%; stretches P–O antisymmetrically"}, {"frequency_cm-1": 1095, "symmetry": "A", "area_percent_of_strongest": 15, "kinetic_energy_and_motion": "O 95%; stretches P–O"}, {"frequency_cm-1": 1118, "symmetry": "E", "area_percent_of_strongest": 7, "kinetic_energy_and_motion": "O 69%, P 31%; stretches P–O antisymmetrically"}, {"frequency_cm-1": 1127, "symmetry": "A", "area_percent_of_strongest": 10, "kinetic_energy_and_motion": "O 66%, P 34%; stretches P–O antisymmetrically"}, {"frequency_cm-1": 1131, "symmetry": "E", "area_percent_of_strongest": 3, "kinetic_energy_and_motion": "O 67%, P 33%; stretches P–O antisymmetrically"}, {"frequency_cm-1": 1153, "symmetry": "A", "area_percent_of_strongest": 9, "kinetic_energy_and_motion": "O 71%, P 28%; stretches P–O antisymmetrically"}, {"frequency_cm-1": 1160, "symmetry": "E", "area_percent_of_strongest": 14, "kinetic_energy_and_motion": "O 68%, P 32%; stretches P–O antisymmetrically"}, {"frequency_cm-1": 1165, "symmetry": "A", "area_percent_of_strongest": 100, "kinetic_energy_and_motion": "O 72%, P 28%; stretches P–O antisymmetrically"}, {"frequency_cm-1": 1238, "symmetry": "A", "area_percent_of_strongest": "<1", "kinetic_energy_and_motion": "O 66%, P 34%; stretches P–O antisymmetrically"}, {"frequency_cm-1": 1280, "symmetry": "A", "area_percent_of_strongest": 1, "kinetic_energy_and_motion": "O 66%, P 34%; stretches P–O antisymmetrically"}], "optical_modes_by_where_symmetry_allows_them": {"Raman and infrared": "33A + 33E"}, "mean_electronic_permittivity": 2.94}, "structure": {"cell": {"a": 8.501, "c": 22.473}, "sites": [["Sn", "3a", 0, 0, 0], ["Sn", "3a", 0, 0, 0.2136], ["Sn", "3a", 0, 0, 0.5054], ["W", "3a", 0, 0, 0.7152], ["P", "9b", 0.0466, 0.3797, 0.2737], ["P", "9b", 0.0533, 0.6702, 0.7756], ["O", "9b", 0.0072, 0.8092, 0.0507], ["O", "9b", 0.026, 0.2052, 0.9491], ["O", "9b", 0.0723, 0.2211, 0.5568], ["O", "9b", 0.0873, 0.2262, 0.2645], ["O", "9b", 0.1528, 0.4825, 0.3319], ["O", "9b", 0.1555, 0.6709, 0.4309], ["O", "9b", 0.1772, 0.7284, 0.1207], ["O", "9b", 0.1879, 0.7442, 0.8269]], "relaxed_in": "r²SCAN", "starting_structure": "a calculated one from the Alexandria database"}, "ground_state": {"method": "r²SCAN", "program": "dft", "energy_above_hull_meV_per_atom": 5, "magnetic_order": "none"}, "notes_on_the_results": {"notes": ["In the vibration at 1165 cm⁻¹, with the largest move of an atom taken as 0.1 Å, the first-order changes of length include −0.12 to +0.14 Å for P–O (1.51 to 1.58 Å long, and changing most at 1.58), −0.10 to −0.08 Å for W–O (1.89 to 1.91 Å long, and changing most at 1.89) and −0.01 to +0.07 Å for Sn–O (2.00 to 2.05 Å long, and changing most at 2.00).", "For the three strongest lines, the sites with at least 15% of the kinetic energy are: O6 (21%), O5 (16%) and O2 (15%) in the A line at 1165 cm⁻¹; O2 (22%) and O5 (18%) in the A line at 176 cm⁻¹; O4 (28%), O7 (19%) and O3 (17%) in the A line at 425 cm⁻¹. An element's sites are numbered in the structure's order.", "Polar modes are given at their transverse frequencies, with only the Raman area that is scattered within about 15 cm⁻¹ of those. Their longitudinal and oblique waves scatter at other frequencies, up to 1289 cm⁻¹, and are left out of the lines, the total and the shares."]}, "run_times": {"this_property": ["r²SCAN DFPT Γ-point phonons, permittivity and Born charges with their ground state (34 atoms, 25 k-points, further k-points of its own for the field's response): 4.0 min on 16 vCPUs (Intel Xeon).", "r²SCAN DFPT Raman tensors and χ⁽²⁾ with their ground state (34 atoms, 2×2×2 k-mesh, further k-points of its own for the field's response): 2.9 min on 16 vCPUs (Intel Xeon).", "Together these used 1.8 vCPU-hours."]}}